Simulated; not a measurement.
{"formula": "C26H38N6Ni", "space_group": "C2/m", "property": "orbital make-up of the electronic states", "method": {"name": "r²SCAN+rVV10, with Löwdin's projections of the states", "program": "our DFT code", "known_error": "In our tests on 61 crystals, our DFT code and VASP agreed within 0.05 eV on a centre and 1 point on a share nine times in ten, but another choice of orbitals often changes a share by 10 to 60% of itself, and typically moves a centre by 0.1 eV, or by 0.3 for an early metal's d and 0.7 for a metal's p."}, "notes": ["Our DFT code projects the states on free atoms' orbitals, made orthogonal by Löwdin's method, and our own script averages over energy, so counts and shares are approximate.", "A shell's centre is the mean energy of the middle 80% of its filled states, over all its element's atoms, and its marks are the means around their 10% and 90% points. Its count includes its share of the bonds, so a formally empty shell has one too.", "Energies are from the valence-band top, and states are counted down to −12 eV. A shell may have gaps between its marks, so its centre is a mean and needn't be a level. Weight in a distant band can pull a mark far out, and the centre too.", "The shares of the highest filled and the lowest empty state are means over any states that are degenerate with them. Those within 0.3 eV can differ, since a flatter band nearby can outweigh that state.", "The rest of the states lies in shells that aren't named, such as most elements' outer s, or in no orbital, as between the atoms. Most metals' empty p shells aren't projected on, so their neighbours' counts and shares take in part of that weight.", "The remaining notes are on the crystal's structure and ground state.", "In a crystal of molecules, the gap in r²SCAN+rVV10 was typically 35 to 45% narrower than by G₀W₀ in our tests."], "caution": "Some of these results are doubtful; see the notes after them.", "values": {"filled_shells": {"N 2p": {"electrons_per_atom": 3.4, "centre_eV": -4.94, "lower_mark_eV": -10.8, "upper_mark_eV": -1.7}, "H 1s": {"electrons_per_atom": 0.7, "centre_eV": -5.59, "lower_mark_eV": -9.8, "upper_mark_eV": -3.5}, "Ni 3d": {"electrons_per_atom": 8.7, "centre_eV": -1.05, "lower_mark_eV": -4.3, "upper_mark_eV": 0.0}, "C 2p": {"electrons_per_atom": 2.9, "centre_eV": -5.07, "lower_mark_eV": -8.9, "upper_mark_eV": -2.0}}, "shares_within_0.3_eV_of_the_valence_band_top_percent": {"Ni 3d": 86, "C 2p": 3, "the rest": 10}, "shares_within_0.3_eV_of_the_conduction_band_bottom_percent": {"C 2p": 73, "N 2p": 9, "H 1s": 4, "the rest": 14}, "shares_of_the_highest_filled_state_percent": {"Ni 3d": 86, "C 2p": 3, "the rest": 10}, "shares_of_the_lowest_empty_state_percent": {"C 2p": 90, "H 1s": 1, "N 2p": 1, "the rest": 8}}, "structure": {"cell": {"a": 10.996, "b": 12.707, "c": 9.148, "beta": 98.69}, "sites": [["N", "4i", 0.2359, 0, 0.8727], ["N", "8j", 0.0718, 0.2132, 0.0935], ["H", "4i", 0.2765, 0, 0.4107], ["H", "4i", 0.3516, 0, 0.6791], ["H", "4i", 0.4233, 0, 0.2306], ["H", "8j", 0.0063, 0.1234, 0.3351], ["H", "8j", 0.0612, 0.2521, 0.384], ["H", "8j", 0.0949, 0.3817, 0.1174], ["H", "8j", 0.1488, 0.1414, 0.4529], ["H", "8j", 0.1797, 0.0955, 0.1936], ["H", "8j", 0.1645, 0.2924, 0.6606], ["H", "8j", 0.1838, 0.2541, 0.8487], ["H", "8j", 0.2516, 0.3227, 0.281], ["Ni", "2a", 0, 0, 0], ["C", "4g", 0, 0.1486, 0], ["C", "4i", 0.144, 0, 0.9219], ["C", "4i", 0.3746, 0, 0.4497], ["C", "4i", 0.4168, 0, 0.6011], ["C", "4i", 0.4572, 0, 0.3485], ["C", "8j", 0.0451, 0.3175, 0.0593], ["C", "8j", 0.0886, 0.1726, 0.3569], ["C", "8j", 0.1559, 0.1756, 0.2232], ["C", "8j", 0.2286, 0.2577, 0.7503]], "relaxed_in": "r²SCAN+rVV10", "starting_structure": "a measured one from the Crystallography Open Database"}, "ground_state": {"method": "r²SCAN+rVV10", "program": "our DFT code", "energy_above_hull_meV_per_atom": 139, "magnetic_order": "none"}, "notes_on_the_results": {"notes": ["What a shell has below the lowest energy that is counted, as in the 2s bands of N, O and F, is left out, so its count can be short. That limit may run through a band here, so the marks and centres of N 2p may depend on it.", "The remaining notes are on the crystal's structure and ground state.", "Its volume ends 9% smaller than in the measured structure from which it began. The calculation leaves out thermal and zero-point expansion."]}, "run_times": {"this_property": ["Our DFT code, r²SCAN+rVV10 single point with density of states (71 atoms, 3×3×3 k-mesh, 294-point k-mesh for the density of states): 52 s on 16 vCPUs (AMD EPYC)."]}}